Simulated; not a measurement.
{"formula": "PdAuZn2", "space_group": "Pmma", "property": "orbital make-up of the electronic states", "method": {"name": "r²SCAN, with Löwdin's projections of the states", "program": "our DFT code", "known_error": "In our tests on 61 crystals, our DFT code and VASP agreed within 0.05 eV on a centre and 1 point on a share nine times in ten, but another choice of orbitals often changes a share by 10 to 60% of itself, and typically moves a centre by 0.1 eV, or by 0.3 for an early metal's d and 0.7 for a metal's p."}, "notes": ["Our DFT code projects the states on free atoms' orbitals, made orthogonal by Löwdin's method, and our own script averages over energy, so counts and shares are approximate.", "A shell's centre is the mean energy of the middle 80% of its filled states, over all its element's atoms, and its marks are the means around their 10% and 90% points. Its count includes its share of the bonds, so a formally empty shell has one too.", "In our tests against measurement (in arXiv:1505.05245 and arXiv:2007.11150), r²SCAN put the d states of Zn and Cd 1.6 to 3.2 eV too high.", "Energies are from the Fermi level, and states are counted down to −12 eV, or −17 for Zn 3d. A shell may have gaps between its marks, so its centre is a mean and needn't be a level. Weight in a distant band can pull a mark far out, and the centre too.", "Densities of states are of both spins, and are converged to about 5%, except beside narrow peaks and in dips. Those at the Fermi level are averaged over about 0.1 eV, so beside a steep edge they take in its tail.", "These states are calculated without spin–orbit coupling, which would split Au 5d."], "caution": "Some of these results are doubtful; see the notes after them.", "values": {"filled_shells": {"Pd 4d": {"electrons_per_atom": 9.6, "centre_eV": -3.18, "lower_mark_eV": -5.4, "upper_mark_eV": -1.9}, "Au 5d": {"electrons_per_atom": 9.8, "centre_eV": -5.18, "lower_mark_eV": -7.3, "upper_mark_eV": -3.6}, "Zn 3d": {"electrons_per_atom": 10.0, "centre_eV": -7.65, "lower_mark_eV": -8.1, "upper_mark_eV": -6.6}}, "states_at_the_fermi_level_per_eV_per_atom": 0.25, "mean_states_per_eV_per_atom_in_ranges_from_the_fermi_level": {"−1.5 to 0 eV": 0.31, "−0.3 to 0 eV": 0.27, "0 to 0.3 eV": 0.26, "0 to 1.5 eV": 0.25}, "shares_at_the_fermi_level_percent": {"Pd 4d": 17, "Au 5d": 6, "Zn 3d": 1, "the rest": 76}, "states_at_the_fermi_level_per_eV_per_atom_of_its_element": {"Pd 4d": 0.17, "Au 5d": 0.058, "Zn 3d": 0.006}}, "structure": {"cell": {"a": 4.359, "b": 3.084, "c": 8.805}, "sites": [["Pd", "2e", 0.25, 0, 0.1246], ["Au", "2e", 0.25, 0, 0.6355], ["Zn", "2f", 0.25, 0.5, 0.3718], ["Zn", "2f", 0.25, 0.5, 0.8867]], "relaxed_in": "r²SCAN", "starting_structure": "a calculated one from the Alexandria database"}, "ground_state": {"method": "r²SCAN", "program": "our DFT code", "energy_above_hull_meV_per_atom": 12, "magnetic_order": "none"}, "notes_on_the_results": {"notes": ["Within 1.5 eV of the Fermi level the density of states, per eV and atom and averaged over about 0.1 eV, is highest (0.38) at −0.60 eV. Within 1.5 eV of the Fermi level it is lowest (0.21) at the lower end of that range.", "The rest of the states lies in shells that aren't named, such as most elements' outer s, or in no orbital, as between the atoms. At the Fermi level it is so large that the named shells are a poor description. Most metals' empty p shells aren't projected on, so their neighbours' counts and shares take in part of that weight."]}, "run_times": {"this_property": ["Our DFT code, r²SCAN single point with density of states (8 atoms, 384 k-points, 2,520-point k-mesh for the density of states): 43 s on 16 vCPUs (Intel Xeon)."]}}